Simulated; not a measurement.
{"material": "amorphous Si₁₁Se₈₉", "family": "selector and phase-change alloys", "design": {"base": "Se", "second": "Si", "second_percent": 11, "third": null, "third_percent": 0, "fourth": null, "fourth_percent": 0}, "nominal_atomic_percent": {"Se": 89.0, "Si": 11.0}, "method": "One cell of this glass, which learned potentials quenched from the melt and DFT then relaxed. One cell's values scatter about the glass's. The melts were cooled under a load, which was chosen to bring six trial glasses near their measured densities. So fast a quench leaves more disorder than a real glass has, and the composition may really crystallise or unmix. VASP then calculated the cells in r²SCAN+rVV10 at one k-point, without spin. A cell counts as relaxed if no force is over 0.15 eV/Å. A learned potential proposes how the ions follow a strain or a field, and directions in which it slides are pinned. That can leave one cell's modulus a fifth too high. The moduli are Voigt's averages, an upper bound. Neighbours are counted within 0.4 Å of the sum of their covalent radii but not across four-membered rings, and their means are over the atoms. The mean bond length averages each kind of bond's median. The formation energy is from the elements' crystals and molecules, whose runs had their own cutoff and k-meshes, with no correction. The electrons' responses are plain r²SCAN's. The spectrum is of independent electrons on a finer mesh, with the empty bands raised by HSE06's shift. Tauc's line is fitted where α is 100,000 to 400,000 per cm. The index is at 1550 nm, from that spectrum alone. The index leaves out the defects' absorption, below the Tauc gap or under 0.25 eV in r²SCAN. A nearly gapless cell's index can be a fifth from the others'.", "check_against_measurements": {"summary": "Against measurements on chalcogenide films and glasses, this method's mean error, and its root-mean-square error in a change, were: density 3% low and 4% (32 cases, and 1 with no value); Young's modulus 14% low and 20% (32 cases); index 7% high and 11% (18 cases); dielectric constant κ 4% high and 24% (8 cases, and 2 with no value); Tauc gap 22% low and 29% (27 cases). Over amorphous materials of all sorts, they were 1% high and 2% for 50 bond lengths, and 1% high and 13% for 53 coordination numbers. Between like materials the Tauc gap did no better than predicting no change. There were too few cases to judge dielectric constant κ. No formation energy or thermal conductivity was compared.", "properties": {"density": {"bar": "met", "least_change_taken_as_resolved": "10%"}, "Young's modulus": {"bar": "missed, with an error in a change of 20%, against a bar of 13% and 44% for predicting no change", "least_change_taken_as_resolved": "22%"}, "refractive index": {"bar": "missed, with an error in a change of 11%, against a bar of 3.5% and 22% for predicting no change", "least_change_taken_as_resolved": "13%"}, "mean bond length": {"bar": "missed, with an error in a change of 2.7% among films, against a bar of 2% and 22% for predicting no change", "least_change_taken_as_resolved": "4%"}, "mean coordination number": {"bar": "missed, with an error in a change of 13% (15% among films), against a bar of 10% and 69% for predicting no change", "least_change_taken_as_resolved": "17%"}}, "failed": {"Tauc gap, between like materials": "an error in a change of 29%, against a bar of 9% and 24% for predicting no change"}}, "atoms_in_the_cell": {"Se": 89, "Si": 11}, "density_g_per_cm3": 3.953, "youngs_modulus_gpa": 12.829, "mean_coordination": 2.22, "mean_bond_length_angstrom": 2.332, "formation_energy_ev_per_atom": -0.074, "static_dielectric_constant": 7.812, "refractive_index": 2.504, "tauc_gap_ev": 1.41, "bulk_modulus_gpa": 9.956, "shear_modulus_gpa": 4.991, "electronic_dielectric_constant": 6.314, "hse06_gap_between_levels_at_gamma_ev": 1.388, "failures": [], "structure_from_the_learned_potential": {"cubic_cell_side_angstrom": 14.491, "positions_angstrom": {"Se": [[6.316, 7.118, 10.566], [13.231, 13.547, 0.742], [11.206, 4.057, 1.406], [12.41, 11.195, 3.467], [10.22, 8.415, 4.476], [11.117, 1.835, 7.516], [12.856, 0.354, 7.658], [1.75, 11.114, 8.249], [12.071, 3.083, 11.49], [10.543, 12.102, 10.498], [0.229, 3.109, 5.968], [9.456, 6.338, 5.196], [5.408, 7.899, 3.764], [12.664, 9.427, 8.663], [3.912, 8.548, 2.032], [12.882, 10.775, 6.76], [9.062, 1.438, 1.0], [0.843, 4.935, 7.39], [2.197, 4.489, 10.919], [5.5, 10.608, 9.024], [4.318, 13.664, 6.817], [8.19, 8.798, 7.467], [9.445, 7.603, 9.071], [4.041, 10.614, 5.199], [12.222, 11.449, 1.189], [9.879, 8.44, 2.173], [9.855, 3.699, 10.854], [7.268, 0.788, 6.43], [10.041, 9.493, 13.447], [7.937, 8.604, 12.118], [6.564, 8.778, 13.975], [6.536, 6.165, 2.685], [1.721, 0.625, 8.246], [11.613, 9.357, 11.752], [12.392, 13.282, 11.447], [14.226, 2.675, 2.625], [5.654, 13.554, 3.433], [13.537, 8.206, 12.523], [2.152, 11.91, 2.045], [7.581, 11.668, 6.013], [4.451, 4.327, 10.214], [8.116, 3.881, 7.768], [9.156, 12.248, 12.349], [6.119, 4.764, 13.762], [0.717, 0.492, 12.314], [13.028, 6.003, 12.905], [5.632, 1.605, 1.1], [7.821, 3.112, 3.766], [4.368, 7.113, 7.845], [3.379, 12.98, 10.944], [14.135, 12.454, 9.987], [3.01, 9.057, 10.95], [11.164, 12.382, 6.49], [4.2, 2.956, 2.34], [2.882, 6.052, 14.217], [0.979, 7.149, 0.688], [12.002, 7.679, 1.421], [5.071, 4.104, 5.698], [8.534, 0.07, 12.225], [2.15, 4.073, 13.233], [14.364, 1.633, 9.056], [2.004, 0.248, 14.3], [12.236, 5.729, 2.66], [5.286, 10.738, 13.768], [1.948, 13.709, 3.581], [9.341, 5.628, 12.026], [2.309, 5.595, 3.921], [8.43, 4.966, 14.1], [13.098, 2.831, 0.611], [0.838, 12.685, 5.358], [6.747, 12.4, 0.109], [13.366, 4.877, 10.811], [0.983, 11.268, 13.254], [0.717, 9.053, 3.765], [10.205, 11.733, 4.428], [10.25, 1.025, 13.523], [13.966, 7.578, 5.154], [5.673, 2.515, 13.415], [6.421, 1.257, 10.116], [4.564, 2.256, 9.083], [2.064, 1.787, 6.055], [7.391, 7.038, 6.174], [9.825, 14.395, 2.606], [2.388, 8.121, 6.98], [11.046, 1.222, 4.16], [13.313, 0.842, 3.846], [7.139, 12.013, 2.368], [9.818, 0.868, 9.283], [11.552, 7.468, 8.038]], "Si": [[5.594, 12.31, 5.367], [7.063, 2.997, 5.925], [2.008, 7.497, 2.677], [1.202, 12.845, 11.617], [3.435, 10.993, 9.823], [2.77, 12.041, 6.421], [4.835, 8.48, 9.64], [7.888, 1.69, 8.424], [5.792, 4.163, 3.532], [1.366, 6.473, 5.825], [0.876, 12.839, 0.414]]}}, "structure_relaxed_by_dft": {"cubic_cell_side_angstrom": 14.552, "positions_angstrom": {"Se": [[6.147, 7.065, 10.599], [13.769, 13.847, 0.954], [11.141, 4.042, 1.614], [12.252, 11.077, 3.098], [10.158, 8.571, 4.012], [11.438, 1.842, 7.639], [13.135, 0.308, 7.923], [1.746, 11.245, 8.178], [12.026, 3.235, 11.815], [11.038, 11.752, 10.766], [0.05, 3.135, 6.076], [9.548, 6.568, 5.025], [5.307, 7.901, 3.831], [12.808, 9.679, 8.638], [3.858, 8.521, 2.075], [13.036, 10.967, 6.668], [9.236, 1.408, 0.882], [0.586, 5.067, 7.375], [2.017, 4.347, 10.857], [5.458, 10.49, 8.878], [4.419, 13.702, 6.796], [8.401, 8.902, 7.562], [9.698, 7.71, 9.168], [4.013, 10.698, 5.114], [12.387, 11.943, 0.934], [10.104, 7.922, 1.691], [9.751, 3.486, 11.157], [7.332, 0.848, 6.633], [10.002, 9.851, 0.114], [7.222, 8.721, 11.901], [6.083, 8.727, 13.946], [6.501, 6.165, 2.804], [1.954, 0.866, 8.279], [10.375, 8.613, 12.738], [12.671, 13.237, 11.707], [14.069, 2.519, 2.809], [5.826, 13.64, 3.476], [12.689, 8.599, 12.128], [2.503, 12.065, 2.113], [7.609, 11.529, 5.975], [4.052, 4.157, 9.704], [8.467, 3.96, 7.7], [9.376, 11.95, 12.384], [5.901, 4.682, 13.64], [1.097, 0.576, 12.373], [13.564, 6.471, 12.553], [5.851, 1.688, 1.257], [7.852, 3.099, 3.801], [4.262, 7.074, 7.731], [3.57, 12.954, 10.884], [14.365, 12.535, 10.116], [2.895, 9.069, 10.843], [11.377, 12.598, 6.36], [4.253, 2.887, 2.506], [2.894, 6.189, 14.125], [0.997, 7.36, 0.532], [12.449, 7.462, 1.327], [5.198, 4.12, 5.875], [8.903, 14.274, 12.312], [2.228, 4.157, 13.222], [0.055, 1.691, 9.234], [2.446, 0.259, 14.314], [12.385, 5.652, 2.779], [4.901, 10.751, 13.947], [2.125, 13.895, 3.569], [9.109, 5.537, 12.035], [2.103, 5.615, 3.895], [8.135, 5.151, 14.145], [12.927, 2.702, 0.783], [0.907, 12.898, 5.297], [6.517, 12.369, 0.002], [13.134, 4.991, 10.752], [1.188, 11.405, 13.356], [0.68, 9.153, 3.695], [10.293, 11.791, 4.423], [10.584, 0.667, 13.643], [13.918, 7.778, 5.122], [5.645, 2.366, 13.58], [6.841, 1.729, 10.4], [4.632, 1.88, 9.471], [2.008, 1.985, 6.048], [7.579, 7.191, 6.172], [9.754, 14.476, 2.642], [2.268, 8.144, 6.99], [10.847, 1.168, 4.315], [13.125, 0.725, 4.04], [7.178, 12.123, 2.221], [10.042, 0.859, 9.324], [11.817, 7.617, 8.162]], "Si": [[5.666, 12.299, 5.345], [7.22, 3.037, 6.0], [1.896, 7.526, 2.632], [1.43, 12.96, 11.689], [3.426, 11.005, 9.728], [2.805, 12.166, 6.359], [4.671, 8.44, 9.533], [8.134, 1.833, 8.522], [5.808, 4.144, 3.677], [1.184, 6.553, 5.789], [1.256, 12.98, 0.452]]}}, "run_times": ["melt and quench on a learned NEP in LAMMPS, and an anneal on PET-MAD-S 1.6, 6 runs (100 atoms): 1,051 to 1,224 s each on 4 vCPUs (AMD EPYC).", "r²SCAN+rVV10 relaxation in VASP, 6 runs (100 atoms): 1,318 to 1,938 s each on 16 vCPUs (AMD EPYC).", "r²SCAN response to a field in VASP, 4 runs (100 atoms): 1,537 to 2,838 s each on 16 vCPUs (AMD EPYC).", "r²SCAN+rVV10 force constants in VASP, 4 runs (100 atoms): 404 to 847 s each on 16 vCPUs (AMD EPYC, Intel Xeon).", "r²SCAN+rVV10 elastic constants in VASP, 6 runs (100 atoms): 848 to 1,356 s each on 16 vCPUs (AMD EPYC, Intel Xeon).", "HSE06 levels in VASP, 4 runs (100 atoms): 176 to 279 s each on 16 vCPUs (AMD EPYC).", "r²SCAN optical spectrum in VASP, 4 runs (100 atoms): 420 to 645 s each on 16 vCPUs (AMD EPYC, Intel Xeon)."]}